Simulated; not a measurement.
{"step": "CH3C(O)2CHC(CH3)O* → acac* + O*", "abbreviations": {"acac": "acetylacetonate, C5H7O2"}, "face": "Rh(111)", "about": "Part of a network of reactions for the thermal atomic layer deposition of Rh on itself. The slab was cut from the crystal at rev-vdW-DF2's lattice (a = 3.811 Å), and is 6.6 Å thick, with its lowest 50% of atoms held. In rev-vdW-DF2's tests of this slab with Cl, CO and an adatom, a finer k-mesh than the energies' moved an energy of adsorption by up to 0.01 eV (0.6%), a wider cell (where the site was the same) by 0.04 eV (2.1%), and more held layers by 0.06 eV (3.0%), where the percentages are of those energies' mean size. The clean slab has no moment in rev-vdW-DF2, but r²SCAN+rVV10 has a magnetic state that is 3 meV an atom lower, which isn't used.", "method": "Plane-wave PAW DFT in our DFT code. rev-vdW-DF2 made the structures and vibrations, from starts that learned potentials proposed, and r²SCAN+rVV10, optB88-vdW and RPBE are single points on those structures. optB88-vdW is close kin to rev-vdW-DF2, so their agreement shows little, and RPBE has no dispersion, so it binds large fragments too weakly. A star marks what is adsorbed. Each fragment is alone in its cell on a clean face, where a film that grows is crowded and rough. Energies are electronic, with no zero-point energy unless they say so. The slab is Rh64, with its lowest 32 atoms held, in a cell of 1.01 nm² by 25 Å, with a dipole correction. Its k-mesh is 2×2 shifted for structures and 3×3 shifted for energies, which are extrapolated from a Gaussian smearing of 0.2 eV. Each energy had a search for lower electronic states. rev-vdW-DF2's also tested for a magnet, and the other methods have spin only where it found one. Wavenumbers are with the slab held still, so by the reduced mass the stretch of a bond to one of its atoms is too low, by up to about half where that atom is much the lighter. Reactants and products are each at their lowest found, and apart, from runs that aren't among those timed here. Atoms count as bonded within 1.22 times the sum of their covalent radii plus 0.1 Å, and hollows of different stacking aren't told apart.", "search": "The learned potential PET-MAD began 18 scans and 40 guesses with the bonds half made, and refined the lowest, which it also tried at 24 other places. Another learned potential climbed from 32 copies of the lowest tops. DFT tried 2 of the lowest paths, and a lower one may exist. Moves between sites and conformers are taken to be faster than the step. One calculator jumped between all these structures, which is the likely cause of any warning on its trajectory's energy.", "known_errors": ["Against 15 barriers of small molecules on Ru, Rh, Ir and NiAl, derived from measurements (three are those of functionals that match molecular beams, one of them RPBE), the mean absolute error was 0.41 eV (46% of the mean size) in rev-vdW-DF2, 0.50 (55%) in r²SCAN+rVV10, 0.35 (39%) in optB88-vdW and 0.16 (18%) in RPBE. On average rev-vdW-DF2 put the 7 from the gas 0.56 eV (77%) too low, the 5 splittings on the surface 0.29 eV (31%) too low and the 3 recombinations 0.28 eV (22%) too high. In rev-vdW-DF2, 29 differences between them of over 0.2 eV (0.87 on average) were 58% off, and 86% had the right sign. So rev-vdW-DF2 missed our pass mark (0.2 eV and 25%, with differences under 50% off and 85% right in sign). RPBE met it. Trends between faces are barely tested. No measured case had a halogen, a precursor or a large ligand, or was on Mo or a silicide.", "A random 162 steps were searched again on PET-MAD alone, about three times as hard and from another seed. In rev-vdW-DF2 its top was over 0.1 eV lower (about 14% of a typical barrier) in 24, and that much higher in 11. Only 10 of the lower ones were converged saddles that lead to the products, and those were at most 0.5 eV lower.", "As a test of the program alone, VASP made r²SCAN+rVV10 single points on the same structures for 1099 steps of smaller fragments without spin. Its barriers differed from our DFT code's by a mean 0.004 eV (0.6% of their mean size), and by at most 0.03."], "outcome": "The top is a saddle that was converged on DFT's forces, with a negative curvature along its mode. DFT relaxations from its two sides gave the structures before and after it. Those could stop at 0.05 eV/Å, so either may be a shelf and no true minimum.", "top_above_the_reactants_eV": {"rev-vdW-DF2": 0.11, "r²SCAN+rVV10": 0.1, "optB88-vdW": 0.16, "RPBE": 0.32, "range": "0.22 eV, 128% of their mean size (0.06 eV without RPBE)"}, "reaction_energy_eV": {"rev-vdW-DF2": -0.9, "r²SCAN+rVV10": -0.98, "optB88-vdW": -0.87, "RPBE": -0.7, "range": "0.28 eV, 32% of their mean size (0.11 eV without RPBE)", "signs": "agree"}, "rates": {"about": "By transition-state theory, at kT/h over the highest in free energy of the top and the two sides, with no tunnelling, diffusion or count of equivalent paths. Where two fragments meet, a constant is per site, and is to be multiplied by both coverages. The adsorbate's atoms vibrate harmonically on a rigid slab, with imaginary modes and those under 50 cm⁻¹ raised to that, which understates the entropy of what is loosely bound.", "°C": [200, 300, 400], "forward": {"rev-vdW-DF2_zero_point_change_to_the_top_eV": -0.04, "rev-vdW-DF2_prefactor_over_the_top_at_300_°C_per_s": "1.2e+12", "log10_rate_constant_per_s": {"rev-vdW-DF2": [11.3, 11.5, 11.6], "r²SCAN+rVV10": [11.4, 11.5, 11.6], "optB88-vdW": [10.8, 11.0, 11.2], "RPBE": [9.1, 9.6, 10.0], "range": [2.3, 1.9, 1.6], "range_without_RPBE": [0.6, 0.5, 0.4]}}, "backward": {"rev-vdW-DF2_zero_point_change_to_the_top_eV": 0.0, "rev-vdW-DF2_prefactor_over_the_top_at_300_°C_per_s": "2.8e+12", "log10_rate_constant_per_s": {"rev-vdW-DF2": [1.8, 3.6, 5.0], "r²SCAN+rVV10": [0.9, 2.9, 4.4], "optB88-vdW": [1.5, 3.5, 4.8], "RPBE": [1.7, 3.6, 4.9], "range": [0.9, 0.7, 0.6], "range_without_RPBE": [0.9, 0.7, 0.6]}}}, "in_rev-vdW-DF2": {"apart": {"CH3C(O)2CHC(CH3)O*": "C to 1 Rh (×2); O to 1 Rh (×3)", "acac*": "C to 1 Rh (×3); O to 2 Rh; O to 1 Rh", "O*": "O to 3 Rh"}, "along_the_path": {"before": {"eV_against_the_top_on_the_structures_mesh": -0.01, "parting_C9–O15_Å": 1.55, "bonded": "C to 1 Rh (×2); O to 2 Rh (×2); O to 1 Rh"}, "top": {"eV_against_the_top_on_the_structures_mesh": 0.0, "parting_C9–O15_Å": 1.66, "bonded": "C to 1 Rh (×2); O to 2 Rh (×2); O to 1 Rh"}, "after": {"eV_against_the_top_on_the_structures_mesh": -0.75, "parting_C9–O15_Å": 2.72, "bonded": "C to 1 Rh (×2); O to 2 Rh; O to 1 Rh; O to 3 Rh"}}, "at_the_top": {"bonds_to_the_slab_Å": {"C5–Rh(s)": [2.1], "O6–Rh(s)": [2.13, 2.27], "C7–Rh(s)": [2.11], "O14–Rh(s)": [2.04], "O15–Rh(s)": [2.03, 2.08]}, "own_bonds_Å": {"C1–C5": 1.51, "C5–O6": 1.39, "C5–C7": 1.49, "C7–C9": 1.53, "C9–C10": 1.51, "C9–O14": 1.33, "C9–O15": 1.66}, "bader_charge_e": -1.25, "bader_charges_e": {"C1": 0.02, "C5": 0.45, "O6": -0.94, "C7": -0.1, "C9": 0.89, "C10": 0.03, "O14": -1.03, "O15": -0.79}, "work_function_eV": {"clean": 5.43, "with_it": 4.76}, "d_band_centre_of_the_bonded_atoms_when_clean_eV": -1.77, "largest_move_of_a_slab_atom_Å": 0.15, "wavenumbers_cm-1": "200i 105 132 147 184 194 208 217 235 258 309 318 361 400 456 508 521 546 596 618 760 853 892 929 957 996 1002 1096 1131 1183 1216 1287 1334 1340 1409 1415 1421 1426 2902 2946 2954 2975 3026 3030 3046", "structure_Å": "C1 0.00 0.00 2.98; H2 0.25 -0.40 3.98; H3 -0.99 0.46 3.01; H4 0.75 0.76 2.71; C5 0.03 -1.14 1.98; O6 1.30 -1.64 1.74; C7 -0.99 -2.22 2.05; H8 -0.58 -3.14 2.50; C9 -2.44 -1.96 2.47; C10 -2.80 -2.31 3.90; H11 -2.34 -1.58 4.58; H12 -2.46 -3.32 4.15; H13 -3.89 -2.25 4.01; O14 -2.99 -0.82 2.07; O15 -3.06 -3.20 1.57; Rh(s) -0.32 -0.48 0.01; Rh(s) 1.11 -2.90 0.03; Rh(s) 2.38 -0.55 0.07; Rh(s) -1.60 -2.88 0.14; Rh(s) -3.00 -0.48 0.06; Rh(s) -4.37 -2.84 0.05"}}, "run_times": ["a search for a fragment's poses with the learned potential PET-MAD (79 atoms): 432 s on 16 vCPUs (AMD EPYC).", "a search for a step's saddles with the learned potential PET-MAD (79 atoms): 352 s on 16 vCPUs (AMD EPYC).", "rev-vdW-DF2 search for a saddle and its ends in our DFT code, with the learned potential PET-MAD choosing the steps (79 atoms): 382 s on 16 vCPUs (AMD EPYC).", "rev-vdW-DF2 relaxation of a slab in our DFT code (64 atoms): 27 s on 16 vCPUs (AMD EPYC).", "rev-vdW-DF2 single point on a slab in our DFT code, with a search for lower electronic states, 3 runs (64 to 79 atoms): 18 to 283 s each on 16 vCPUs (AMD EPYC).", "r²SCAN+rVV10 single point on a slab in our DFT code, with a search for lower electronic states, 2 runs (64 to 79 atoms): 101 to 147 s each on 16 vCPUs (AMD EPYC).", "optB88-vdW single point on a slab in our DFT code, with a search for lower electronic states, 2 runs (64 to 79 atoms): 40 to 54 s each on 16 vCPUs (AMD EPYC).", "RPBE single point on a slab in our DFT code, with a search for lower electronic states, 2 runs (64 to 79 atoms): 29 to 45 s each on 16 vCPUs (AMD EPYC).", "searches for saddles and their ends with a learned potential, and not DFT (79 atoms): 17 s on one shared H100.", "rev-vdW-DF2 force constants of an adsorbate by finite differences in our DFT code, 3 runs (79 atoms): 417 to 475 s each on 16 vCPUs (AMD EPYC)."]}